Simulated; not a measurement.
{"formula": "Sr2ScSbO6", "space_group": "P2_1/c", "property": "doping limits", "method": {"name": "r²SCAN supercells of the charged native defects, at one k-point, corrected for their size, and set against HSE06's band edges", "program": "VASP 6.6.1, with our DFT code for the band edges and the permittivity, and pydefect 0.10.1 for the correction", "known_error": "Where two crystals' limits differed by 0.75 eV or more, the one with the lower value had reached the higher measured carrier density in 26 of 26 p-type pairs, mostly against three oxides, and 36 of 47 n-type ones, and in wide gaps the limits can be too hopeful by 0.7 eV or more."}, "notes": ["The limits are from vacancies of Sr, Sc, Sb and O; interstitial Sr, Sc, Sb and O; the antisites O on Sr, O on Sc, O on Sb, Sr on O, Sc on O, Sc on Sr, Sb on O, Sb on Sr, Sb on Sc, Sr on Sc, Sr on Sb and Sc on Sb. Net charges are in brackets, with any spin. With its electrons paired, each is taken at its usual charges, or, if it has none, at growing charges of both signs, up to one that is too great for it, and beyond 4 only as far as its ions' full charges lead. Unpaired electrons are tried where one of those states has a level for them. A listed state needn't be the defect's stable one anywhere in the gap, and at a high charge may include carriers that the host traps beside it. The supercell has 80 atoms, and its images lie 11.4 Å apart. There, at one mean-value k-point, away from Γ, VASP relaxed 184 defect structures with PBEsol, and then, with r²SCAN, each defect's best at each charge that it held. A relaxation stops, often at its first step in the second functional, once it is predicted to gain under 4 meV more in the first or 8 meV in the second, and that gain is counted. One that runs out of steps may have up to 50 meV left. The size correction (after Kumagai and Oba) uses a static permittivity of 18 to 21 by axis.", "A limit is the Fermi level at which the first of these native defects costs nothing, and says nothing of whether a dopant dissolves or is shallow.", "The remaining notes are on the crystal's structure and ground state.", "The gap in r²SCAN is typically 20 to 30% too narrow, by our tests."], "caution": "Some of these results are doubtful; see the notes after them.", "values": {"host_band_gap_eV": 5.71, "p_type_limit_above_valence_band_eV": 0.89, "n_type_limit_below_conduction_band_eV": 1.68, "growth_for_these_limits": "the best for each doping"}, "structure": {"cell": {"a": 5.7, "b": 5.689, "c": 9.848, "beta": 125.3}, "sites": [["Sr", "4e", 0.254, 0.0167, 0.7503], ["Sc", "2a", 0, 0, 0], ["Sb", "2d", 0.5, 0, 0.5], ["O", "4e", 0.2001, 0.0074, 0.2568], ["O", "4e", 0.2641, 0.7212, 0.0296], ["O", "4e", 0.3098, 0.2333, 0.0297]], "relaxed_in": "r²SCAN", "starting_structure": "a calculated one from the Materials Project"}, "ground_state": {"method": "r²SCAN", "program": "our DFT code", "energy_above_hull_meV_per_atom": 0, "magnetic_order": "none"}, "notes_on_the_results": {"notes": ["Aligned by the mean electrostatic potential, HSE06's valence-band top lies 0.79 eV below r²SCAN's, and its conduction-band bottom 0.44 eV above r²SCAN's, whose gap is 4.47 eV with the supercell's settings. These values leave out spin–orbit coupling, which hardly changes the ground state's gap. The chemical potentials are bounded by the crystal's competing phases, calculated in our DFT code with r²SCAN at 0 K, and by O₂ at 1000 K and 1 bar, with free energies from CODATA and the NIST-JANAF tables. Any lower form of its own formula is ignored.", "p-type limit: 0.89 eV, counted from the valence-band top into the gap. With the Fermi level there, Sb on Sc (2+) costs nothing. This is in the growth that favours p-type doping most, with chemical potentials, counted from the elements at 0 K, of −4.85 eV for Sr, −8.14 eV for Sc, −5.20 eV for Sb and −1.10 eV for O, in equilibrium with O₂ gas at 1000 K and 1 bar, solid SrSc₂O₄ from the Materials Project and solid SrO from the Materials Project.", "In that growth, with the Fermi level at the valence-band top, the formation energies, in the order in which the donors would pin it, are −1.79 eV for Sb on Sc (2+), −1.70 eV for the O vacancy (2+), 0.32 eV for interstitial Sc (3+), 0.64 eV for Sc on O (5+), 0.86 eV for Sr on O (4+), 1.29 eV for interstitial Sb (5+), 0.79 eV for Sb on Sr (3+), 2.74 eV for Sb on O (5+), 2.42 eV for Sc on O (4+, spin 1/2), 0.63 eV for Sc on Sr (+), 2.94 eV for interstitial Sb (4+, spin 1/2), 0.90 eV for the O vacancy (+, spin 1/2), 1.98 eV for interstitial Sr (2+), 2.39 eV for Sb on Sr (2+, spin 1/2), 3.93 eV for interstitial Sb (3+), 5.30 eV for Sb on O (4+, spin 1/2), 4.60 eV for Sc on O (3+), 5.33 eV for O on Sc (3+, spin 1), 1.79 eV for Sb on Sc (+, spin 1/2), 6.80 eV for Sb on O (3+), 4.65 eV for interstitial Sc (2+, spin 1/2), 5.52 eV for Sr on O (2+), 5.97 eV for O on Sc (2+, spin 1/2), 6.48 eV for O on Sb (2+, spin 3/2), 3.29 eV for Sb on Sr (+), 10.52 eV for O on Sb (3+), 7.55 eV for Sc on O (2+, spin 1/2), 8.07 eV for interstitial Sb (2+, spin 1/2), 9.56 eV for Sb on O (2+, spin 1/2), 6.97 eV for O on Sc (+), 7.66 eV for O on Sb (+, spin 1), 10.01 eV for Sr on O (+, spin 1/2), 10.30 eV for Sc on O (+) and 12.12 eV for Sb on O (+). Where a defect costs more at a greater charge, by these energies it never takes that charge with the Fermi level in the gap. For a lower form of interstitial Sb (3+), Sr on O (3+), a lower form of Sc on O (3+), a lower form of Sc on O (5+), a lower form of Sb on O (3+), a lower form of Sb on O (5+) and a lower form of Sb on O (4+, spin 1/2) there is only a rough estimate from PBEsol, by which each would pin the Fermi level later. Sb on Sc (2+) has 6 O at 1.99 Å, where Sc had 6 O at 2.09 Å.", "n-type limit: 1.68 eV, counted from the conduction-band bottom into the gap. With the Fermi level there, the Sc vacancy (3−) and Sc on Sb (2−) cost nothing. This is in the growth that favours n-type doping most, with chemical potentials, counted from the elements at 0 K, of −3.17 eV for Sr, −6.17 eV for Sc, 0.00 eV for Sb and −2.86 eV for O, in equilibrium with elemental Sb and solid Sr₆Sb₂O₁₁ (structure by analogy).", "In that growth, with the Fermi level at the conduction-band bottom, the formation energies, in the order in which the acceptors would pin it, are −5.03 eV for the Sc vacancy (3−), −3.36 eV for Sc on Sb (2−), −1.31 eV for Sr on Sc (−), −2.57 eV for the Sr vacancy (2−), −5.53 eV for the Sb vacancy (5−), −2.80 eV for Sr on Sb (3−), −2.62 eV for O on Sr (4−), −1.85 eV for the Sb vacancy (4−, spin 1/2), −0.72 eV for interstitial O (2−), −0.61 eV for the Sc vacancy (2−, spin 1/2), −1.46 eV for O on Sb (5−), −0.80 eV for O on Sc (5−), −0.27 eV for O on Sr (3−, spin 1/2), 0.04 eV for O on Sc (3−), 0.10 eV for O on Sc (4−, spin 1/2), 1.60 eV for O on Sb (4−, spin 1/2), 1.27 eV for Sr on Sb (2−, spin 1/2), 1.84 eV for O on Sr (2−), 1.17 eV for Sc on Sb (−, spin 1/2), 3.04 eV for O on Sc (2−, spin 1/2), 4.57 eV for O on Sb (3−), 4.63 eV for Sb on O (3−), 2.07 eV for interstitial O (−, spin 1/2), 2.88 eV for the Sr vacancy (−, spin 1/2), 9.30 eV for Sc on O (3−), 7.83 eV for O on Sb (2−, spin 1/2), 9.62 eV for Sc on O (2−, spin 1/2), 5.56 eV for O on Sr (−, spin 1/2), 6.43 eV for Sb on O (−), 7.07 eV for O on Sc (−), 9.49 eV for Sr on O (−, spin 1/2), 9.85 eV for Sc on O (−) and 11.79 eV for O on Sb (−, spin 1). Where a defect costs more at a greater charge, by these energies it never takes that charge with the Fermi level in the gap. For O on Sb (7−) and a lower form of Sc on O (3−) there is only a rough estimate from PBEsol, by which each would pin the Fermi level later. Around the Sc vacancy (3−), its 6 nearest O (at first 2.09 Å away) move about 0.1 Å outwards.", "HSE06 often falls short in a gap this wide. DD-RSH-CAM, a hybrid whose exact exchange follows the crystal's screening in r²SCAN, puts the band edges 7.3 eV apart, by our DFT code and without spin–orbit coupling. In oxides that is often 0.5 eV or more too wide. With its edges in place of HSE06's, the same defects would give a p-type limit of 1.88 eV and an n-type limit of 2.32 eV. In our tests on four oxides and nitrides, published n-type limits lay within about 0.2 eV of DD-RSH-CAM's, and three p-type ones between the two hybrids'.", "O on Sr (2+), O on Sr (4+), O on Sr (+), O on Sr (3+), Sb on O (7+) and Sb on O (6+) are left out, since each doesn't hold that charge here, and takes electrons from the valence band or from distant atoms. Sr on O (2−) and Sb on O (2−) are left out, since each doesn't hold that charge here, and gives electrons to the conduction band or to distant atoms. Whether a defect holds a charge was tested only in PBEsol or r²SCAN, so a state that is left out might be held with the Fermi level between r²SCAN's band edge and HSE06's. A hole or an electron in a wide orbital that is made of a band's own states is taken to move with that band's edge from r²SCAN to HSE06. The formation energies above include that change, which is 3.15 eV for O on Sb (3+) and 0.79 eV for the Sr vacancy (−, spin 1/2)."]}, "run_times": {"this_property": ["Our DFT code, r²SCAN single point (20 atoms, 36 k-points): 11 s on 4 vCPUs (Intel Xeon 6975P-C).", "Our DFT code, HSE06 single point with band energies (20 atoms, 24 k-points, bands at 3 k-points): 95 s on 16 vCPUs (Intel Xeon).", "Our DFT code, r²SCAN single point with band energies (20 atoms, 80 k-points, bands at 4 k-points): 30 s on 4 vCPUs (Intel Xeon).", "Our DFT code, r²SCAN DFPT Γ-point phonons, permittivity and Born charges with their ground state (20 atoms, 36 k-points, further k-points of its own for the field's response): 43 s on 16 vCPUs (AMD EPYC).", "pydefect, finite-size charge corrections, 260 runs: 1 to 4 s each on 4 vCPUs, summing to 9.6 min.", "Our DFT code, r²SCAN DFPT permittivity and Born charges with their ground state (20 atoms, 36 k-points, further k-points of its own for the field's response): 17 s on 16 vCPUs (AMD EPYC).", "Our DFT code, RPA@r²SCAN dielectric matrix at one q-point with its ground state (20 atoms, 2 k-points, 1,087 empty bands, 150 eV screening cutoff): 34 s on 16 vCPUs (Intel Xeon).", "Our DFT code, DD-RSH-CAM single point (20 atoms, 24 k-points): 85 s on 16 vCPUs (Intel Xeon).", "Our DFT code, DD-RSH-CAM's screened stand-in single point with band energies (20 atoms, 24 k-points, bands at 3 k-points): 2.2 min on 16 vCPUs (Intel Xeon).", "Its runs, timed or not, include those on the perfect crystal, and any on an element, but not those behind its hull of competing phases."]}}